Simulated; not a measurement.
{"formula": "AgAuAl2Te4", "space_group": "I-4", "property": "Mössbauer parameters", "of": {"nucleus": "197Au"}, "method": {"name": "r²SCAN+rVV10", "program": "dft", "known_error": "Those of linear gold(I) were 11 to 38% too small, and those of square-planar gold(III) up to 1.9 mm/s off, most of all where the measured one is near zero."}, "notes": ["Spin–orbit coupling is left out, which can move the gradients at and beside Au and Te. In our tests it moved some heavy elements' by next to nothing, and Bi's in Bi₂Se₃ by over half.", "The remaining notes are on the crystal's structure and ground state.", "r²SCAN+rVV10 puts Cu's and Ag's filled d levels too high, so such a compound's gap is typically 0.6 to 1.1 eV too narrow, and can close.", "With spin–orbit coupling a gap in r²SCAN+rVV10 is usually too narrow, so it needn't be nearer the real one than the gap without."], "values": {"sites": {"Au": {"isomer_shift_mm_per_s": null, "quadrupole_splitting_mm_per_s": 0.47, "Vzz_1e21_V_per_m2": 4.44, "asymmetry": 0, "Vzz_axis": "along c"}}}, "structure": {"cell": {"a": 6.285, "c": 12.105}, "sites": [["Ag", "2a", 0, 0, 0], ["Au", "2c", 0, 0.5, 0.25], ["Al", "2b", 0, 0, 0.5], ["Al", "2d", 0, 0.5, 0.75], ["Te", "8g", 0.2333, 0.2481, 0.6259]], "relaxed_in": "r²SCAN+rVV10", "starting_structure": "a calculated one from the Open Quantum Materials Database"}, "ground_state": {"method": "r²SCAN+rVV10", "program": "dft", "energy_above_hull_meV_per_atom": 26, "magnetic_order": "none"}, "notes_on_the_results": {"notes": ["The parameters are for atoms at rest. Velocities are for the γ ray of 77.3 keV. The splitting has the sign of eQVzz, for the ground level's tabulated quadrupole moment Q of +547 mb (Stone, IAEA, INDC(NDS)-0833, 2021).", "At Au the isomer shift comes out as −1.25 mm/s.", "By Löwdin's projections in the DFT code, Au's d orbitals hold 9.83 electrons, and dxy + dx²−y² − (dxz + dyz)/2 − dz² is 0.00, with z along the axis of Vzz. These counts move charge from anions to cations, so they compare only between sites with like neighbours, and to about 0.03 electron. A positive imbalance makes Vzz more positive, but uneven p orbitals, which aren't counted, often outweigh it.", "The isomer shift is against a source in Pt, from the density at the nucleus by a straight line that is fitted to the measured shifts of 12 sites. It misses those by nearly a fifth of their range, so the shift isn't given as a value."]}, "run_times": {"this_property": ["r²SCAN+rVV10 single point with electric field gradients (8 atoms, 144 k-points): 24 s on 4 vCPUs (Intel Xeon).", "r²SCAN+rVV10 single point (8 atoms, 144 k-points): 30 s on 4 vCPUs (AMD EPYC).", "Together these used 3.6 vCPU-minutes."]}}